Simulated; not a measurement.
{"formula": "Li4CrVTe2O12", "space_group": "P1", "property": "magnetic ground state among collinear orders", "method": {"name": "r²SCAN", "program": "dft", "known_error": "On insulators without a U in our tests, it told rightly whether a magnet has a net moment or is an antiferromagnet in 124 of 135, missed measured ordered moments by 0.4 μB on average, and gave an order to 9 of 22 that really have none. Its competing phases and elements may have used any of our builds. Put on one zero, their energies agreed within 0.13 meV per atom in nine of ten, but about one magnetic run in fifty ended in another state."}, "notes": ["The moments are spins alone, and a site's is that within a sphere whose radius is about 0.4 of its atom's shortest bond.", "The values with spin–orbit coupling rest on a further run, with no atom moved and the spins started along c. All the others leave it out."], "caution": "Some of these results are doubtful; see the notes after them.", "structure": {"cell": {"a": 5.018, "b": 5.294, "c": 7.309, "alpha": 94.05, "beta": 89.99, "gamma": 90.25}, "sites": [["Li", "1a", 0, 0, 0], ["Li", "1a", 0.0001, 0.0195, 0.5087], ["Li", "1a", 0.495, 0.4962, 0.517], ["Li", "1a", 0.5004, 0.5158, 0.9882], ["Cr", "1a", 0.4999, 0.0832, 0.7136], ["V", "1a", 0.0008, 0.5662, 0.2258], ["Te", "1a", 0.0062, 0.5882, 0.7229], ["Te", "1a", 0.4954, 0.0721, 0.2123], ["O", "1a", 0.1276, 0.609, 0.9688], ["O", "1a", 0.1717, 0.9111, 0.2695], ["O", "1a", 0.1897, 0.2909, 0.6396], ["O", "1a", 0.3004, 0.7774, 0.6369], ["O", "1a", 0.3043, 0.4123, 0.2694], ["O", "1a", 0.3738, 0.1165, 0.9708], ["O", "1a", 0.6258, 0.1111, 0.4533], ["O", "1a", 0.6827, 0.417, 0.762], ["O", "1a", 0.6956, 0.7841, 0.1362], ["O", "1a", 0.8074, 0.2949, 0.1453], ["O", "1a", 0.8299, 0.9072, 0.7607], ["O", "1a", 0.8762, 0.5978, 0.4478]], "relaxed_in": "r²SCAN", "starting_structure": "a calculated one from the Alexandria database"}, "values": {"magnetic_order": "ferromagnetic", "kind_of_order_is_decided_in_this_method": false, "net_moment_μB_per_formula_unit": 3.0, "magnetisation_T": 0.18, "site_moments_μB": {"Cr": 2.35, "V": 0.04}, "with_spin_orbit": {"sizes_of_spin_moments_μB": {"Cr": 2.35}, "net_spin_moment_μB_per_formula_unit": 3.0}, "without_it_on_the_same_k_points": {"sizes_of_spin_moments_μB": {"Cr": 2.35}, "net_spin_moment_μB_per_formula_unit": 3.0}, "list_of_orders": [{"order": "parallel spins", "energy_meV_per_magnetic_atom": 0}, {"order": "spins opposed in none of the Cr–Cr pairs at 5.02 Å, none at 5.29 Å and half at 7.31 Å", "energy_meV_per_magnetic_atom": 0.1}, {"order": "spins opposed in all of the Cr–Cr pairs at 5.02 Å, none at 5.29 Å and half at 7.31 Å", "energy_meV_per_magnetic_atom": 0.4}, {"order": "spins opposed in all of the Cr–Cr pairs at 5.02 Å, none at 5.29 Å and all at 7.31 Å", "energy_meV_per_magnetic_atom": 0.4}]}, "ground_state": {"method": "r²SCAN", "program": "dft", "energy_above_hull_meV_per_atom": 56}, "notes_on_the_results": {"notes": ["By their coarse meshes of k-points, the list's energies can be several meV off.", "The magnetic order is undecided, since the lowest states are too close to rank with confidence. One of them has opposed spins and no net moment, and the values are for another.", "This is the lowest state found from ten collinear starts. The list's distances and energies, per Cr, are from rougher runs with fewer k-points, on the structure relaxed from parallel spins. With the full k-points, and relaxed only where that promised a gain, the best other state lies 0.1 meV per Cr higher. In the rougher runs, an opposed order at +3.3 meV per Cr has a gap in r²SCAN that is 0.16 eV wider than parallel spins'. The list leaves out further states, from +3.3 up.", "Without a U, the gap in r²SCAN of a compound with moments on an open d shell can be several times too narrow."]}}